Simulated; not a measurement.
{"formula": "Bi2CdCoO6", "space_group": "P1", "property": "band gap", "method": {"name": "HSE06, without phonons or spin–orbit coupling, but for the values that name the coupling", "program": "dft", "known_error": "In our tests on 44 magnetic insulators of 3d metals, HSE06 missed the measured gap, mostly an edge of absorption, by 0.7 eV on average, and was usually too wide."}, "notes": ["Whether the gap is direct is judged in the zone of the magnetic cell, which is twice as large as the crystal's primitive cell and folds its bands.", "That is with the moments along c, and is only an estimate, since a magnet's band edges may be other states in the two methods.", "The remaining notes are on the crystal's structure and ground state.", "r²SCAN+U can choose the wrong magnetic order, or give one to a crystal that really has none.", "With a U, an order of the d orbitals can distort a crystal far more than it really does."], "caution": "The crystal's structure or ground state is in some doubt; see the notes after the results.", "structure": {"cell": {"a": 5.564, "b": 5.579, "c": 6.004, "alpha": 117.53, "beta": 90.1, "gamma": 119.83}, "sites": [["Bi", "1a", 0, 0, 0], ["Bi", "1a", 0.484, 0.967, 0.4501], ["Cd", "1a", 0.2706, 0.5407, 0.8115], ["Co", "1a", 0.7867, 0.5786, 0.3713], ["O", "1a", 0.083, 0.5035, 0.1823], ["O", "1a", 0.194, 0.0518, 0.644], ["O", "1a", 0.4275, 0.0958, 0.1759], ["O", "1a", 0.5955, 0.785, 0.644], ["O", "1a", 0.675, 0.7549, 0.1796], ["O", "1a", 0.8554, 0.4504, 0.6442]], "relaxed_in": "r²SCAN+U (U = 2.3 eV on Co)", "starting_structure": "a calculated one from the Alexandria database"}, "values": {"band_gap_eV": 1.82, "gap_type": "indirect", "least_direct_gap_eV": 1.92, "band_gap_with_spin_orbit_eV": 1.77, "sizes_of_the_largest_moments_within_atomic_spheres_μB": {"Co": 2.63}}, "ground_state": {"method": "r²SCAN+U", "program": "dft", "energy_above_hull_meV_per_atom": 65, "band_gap_eV": 1.19, "band_gap_with_spin_orbit_eV": 1.15, "magnetic_order": "antiferromagnetic"}, "notes_on_the_results": {"notes": ["The gap with spin–orbit coupling is HSE06's, less the 0.05 eV that the coupling takes from the gap in r²SCAN+U on this structure.", "The remaining notes are on the crystal's structure and ground state.", "The crystal's structure is within 0.1 Å of space group R3.", "The crystal's relaxation began in space group R3 with 10 atoms in the primitive cell, and didn't keep that symmetry."]}, "run_times": {"this_property": ["HSE06 single point with band energies (20 atoms, 32 k-points, bands at 2 k-points, spin-polarised): 2.8 min on 16 vCPUs (Intel Xeon)."]}}